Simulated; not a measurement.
{"formula": "KEr(NH2)4", "space_group": "C2/c", "property": "electric field gradients and quadrupole couplings", "method": {"name": "r²SCAN", "program": "our DFT code", "known_error": "In our tests on 74 crystals, 83 quadrupole couplings of various elements lay typically 10% from the measured ones, and within 25% four times in five, though small ones can be far off."}, "notes": ["The gradients are for atoms at rest. Vzz is the tensor's principal value of largest size. A coupling is the size of eQVzz/h, for the isotope's tabulated quadrupole moment Q (Stone, IAEA, INDC(NDS)-0833, 2021). A site's number counts its element's sites in the structure's order.", "Our tests had no ²H, and no ¹⁴N in a molecule. Where water or a CH₃, NH₃ or NH₄ group turns, a measured coupling is an average, and can be far smaller.", "Any hyperfine field from the 4f moments of Er is left out.", "The remaining notes are on the crystal's structure and ground state.", "Er is calculated as trivalent, with its 4f electrons held in the core, so their moment and levels are left out. Its PAW file is pslibrary's, regenerated with an added f projector that was set by agreement with VASP.", "The gap in r²SCAN is usually too narrow, but the 4f levels that are left out, above all Pr's and Tb's, can really lie inside a wide gap, and make the real one narrower still."], "caution": "Some of these results are doubtful; see the notes after them.", "structure": {"cell": {"a": 7.183, "b": 16.467, "c": 5.868, "beta": 119.99}, "sites": [["K", "4e", 0, 0.1941, 0.25], ["Er", "4e", 0, 0.4345, 0.25], ["N", "8f", 0.2094, 0.336, 0.202], ["N", "8f", 0.212, 0.455, 0.7084], ["H", "8f", 0.1367, 0.0216, 0.2079], ["H", "8f", 0.1427, 0.1468, 0.7639], ["H", "8f", 0.1465, 0.3066, 0.0257], ["H", "8f", 0.214, 0.4164, 0.8457]], "relaxed_in": "r²SCAN", "starting_structure": "a guess, made by putting other elements into another crystal's structure, and relaxing or resizing it with learned potentials"}, "values": {"sites": {"K": {"Vzz_1e21_V_per_m2": 2.2, "asymmetry": 0.57, "isotope": "39K", "quadrupole_coupling_size_MHz": 3.21, "highest_NQR_line_MHz": 1.69}, "Er": {"Vzz_1e21_V_per_m2": null}, "N1": {"Vzz_1e21_V_per_m2": -7.56, "asymmetry": 0.8, "Vzz_axis": "at 90° to the line to its nearest atom, an H", "isotope": "14N", "quadrupole_coupling_size_MHz": 3.74, "highest_NQR_line_MHz": 3.55}, "N2": {"Vzz_1e21_V_per_m2": -6.69, "asymmetry": 0.88, "Vzz_axis": "at 88° to the line to its nearest atom, an H", "isotope": "14N", "quadrupole_coupling_size_MHz": 3.31, "highest_NQR_line_MHz": 3.21}, "H1": {"Vzz_1e21_V_per_m2": 3.86, "asymmetry": 0.1, "isotope": "2H", "quadrupole_coupling_size_MHz": 0.267, "highest_NQR_line_MHz": 0.207}, "H2": {"Vzz_1e21_V_per_m2": 3.92, "asymmetry": 0.13, "isotope": "2H", "quadrupole_coupling_size_MHz": 0.271, "highest_NQR_line_MHz": 0.212}, "H3": {"Vzz_1e21_V_per_m2": 3.79, "asymmetry": 0.13, "isotope": "2H", "quadrupole_coupling_size_MHz": 0.262, "highest_NQR_line_MHz": 0.205}, "H4": {"Vzz_1e21_V_per_m2": 3.63, "asymmetry": 0.11, "isotope": "2H", "quadrupole_coupling_size_MHz": 0.251, "highest_NQR_line_MHz": 0.195}}}, "ground_state": {"method": "r²SCAN", "program": "our DFT code", "energy_above_hull_meV_per_atom": 0, "magnetic_order_without_4f_moments": "none"}, "notes_on_the_results": {"notes": ["In 10²¹ V/m², Vzz comes out as −5.86 (asymmetry 0.78) at Er. That isn't given as a value, since the 4f electrons are frozen as a round shell, which leaves out their own gradient.", "By Löwdin's projections, N1's p orbital along the axis of Vzz holds 1.78 electrons, and the two across it 1.37 each on average; N2's p orbital along the axis of Vzz holds 1.73 electrons, and the two across it 1.37 each on average. These counts move charge from anions to cations, so they compare only between sites with like neighbours, and to about 0.03 electron. In our tests such counts followed large changes of a gradient, but not always those of about 10%.", "Where the asymmetry is near 1, Vzz's sign and axis say little."]}, "run_times": {"this_property": ["Our DFT code, r²SCAN single point with electric field gradients (28 atoms, 160 k-points): 12 s on 16 vCPUs (Intel Xeon).", "Our DFT code, r²SCAN single point (28 atoms, 160 k-points): 16 s on 16 vCPUs (Intel Xeon).", "Together these used 7.5 vCPU-minutes."]}}